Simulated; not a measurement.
{"formula": "Ti2WZn", "space_group": "P4/mmm", "property": "plasma frequency and Fermi velocity", "method": {"name": "r²SCAN", "program": "The DFT code and BoltzTraP2 26.3.1", "known_error": "In our tests on 28 metals, its plasma frequencies missed the measured ones by 13% in the median and were mostly too high, most of all in the magnets Fe and FeSn, at 1.7 and 2.6 times the measured."}, "notes": ["BoltzTraP2 interpolated the bands from 294 irreducible k-points. The sums over the Fermi surface are at 300 K, without spin–orbit coupling. The plasma frequency is Drude's, unscreened. All electrons are taken to have one mean free path λ, which isn't calculated. Correlations that make electrons heavier are left out."], "structure": {"cell": {"a": 4.33, "c": 3.302}, "sites": [["Ti", "2e", 0, 0.5, 0.5], ["W", "1a", 0, 0, 0], ["Zn", "1c", 0.5, 0.5, 0]], "relaxed_in": "r²SCAN", "starting_structure": "a calculated one from the Alexandria database"}, "values": {"plasma_frequency_eV": 4.48, "rms_fermi_velocity_1e5_m_per_s": 3.49, "resistivity_times_mean_free_path_1e-16_ohm_m2": 9.07, "lowest_plasma_frequency_eV": 3.81, "highest_plasma_frequency_eV": 5.59, "resistivity_times_mean_free_path_along_best_axis_1e-16_ohm_m2": 5.92, "resistivity_times_mean_free_path_along_worst_axis_1e-16_ohm_m2": 12.4}, "ground_state": {"method": "r²SCAN", "program": "dft", "energy_above_hull_meV_per_atom": 78, "magnetic_order": "none"}, "notes_on_the_results": {"notes": ["The plasma frequency is 3.81 eV in the ab plane and 5.59 along c, with a root mean square of 4.48. On their own k-mesh, these sums have 0.98 states per eV and atom at the Fermi level.", "The resistivity times λ is 12.4 × 10⁻¹⁶ Ω m² in the ab plane and 5.92 along c, with a harmonic mean of 9.07."]}, "run_times": {"this_property": ["r²SCAN single point with band energies, 3 runs (4 atoms, 686 k-points): from 8 s (bands at 120 k-points) to 11 s (bands at 320 k-points) on 4 vCPUs (Intel Xeon), summing to 29 s.", "BoltzTraP2, band interpolation and Boltzmann transport, 2 runs (4 atoms, 5 bands): 3 s (120 irreducible k-points) and 4 s (294 irreducible k-points) on 4 vCPUs (AMD EPYC).", "Together these used 2.4 vCPU-minutes."]}}